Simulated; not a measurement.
{"formula": "CsK2Tl3F6", "space_group": "C2/m", "property": "refractive index and optical absorption", "method": {"name": "r²SCAN by independent particles, moved to HSE06's gap, without excitons, local fields, phonons or spin–orbit coupling", "program": "dft", "known_error": "In our tests on 54 crystals with direct gaps over 1.2 eV, it missed the refractive index measured below the gap by 3% on average, while Abbe numbers were about a quarter too high, and absorption near the edge was often only half the measured."}, "notes": ["If p, d or f levels of Tl form a band edge, spin–orbit coupling mixes them, which can brighten a weak or forbidden transition, though not one that parity forbids, and can shrink the spread between polarisations.", "The onsets share the error of HSE06's gap. In our tests on ten halides of Tl or Pb, HSE06 without spin–orbit coupling missed the measured gap by 0.3 eV on average, either way.", "In our tests on five halides of Tl or Pb, HSE06's gap with the coupling was 0.4 to 1.0 eV narrower than the measured one.", "Coordinates of k are in the reciprocal axes of the conventional cell.", "The remaining notes are on the crystal's structure and ground state.", "Without spin–orbit coupling, the gap in r²SCAN of a halide of Tl or Pb is typically about 10% too narrow.", "With spin–orbit coupling a gap in r²SCAN is usually too narrow, so it needn't be nearer the real one than the gap without."], "caution": "Some of these results are doubtful; see the notes after them.", "values": {"refractive_index_at_long_wavelengths": 1.74, "electronic_permittivity": 3.03, "refractive_index_at_589_nm": 1.78, "refractive_index_at_589_nm_by_polarisation": {"at 31° from c": 1.75, "at 44° from a": 1.79, "along b": 1.8}, "birefringence_at_long_wavelengths": 0.036, "birefringence_at_589_nm": 0.047, "abbe_number": 25, "onset_of_direct_absorption_at_1_per_μm_eV": 4.36, "onset_above_band_gap_eV": 0.03, "onset_of_direct_absorption_at_10_per_μm_eV": 4.84, "direct_absorption_at_589_nm_per_μm": 0, "efficiency_of_an_ideal_solar_cell_0.5_μm_thick_by_direct_absorption_percent": 0.0}, "structure": {"cell": {"a": 17.454, "b": 3.888, "c": 7.932, "beta": 102.95}, "sites": [["Cs", "2a", 0, 0, 0], ["K", "4i", 0.3298, 0, 0.652], ["Tl", "2c", 0, 0, 0.5], ["Tl", "4i", 0.3284, 0, 0.174], ["F", "4i", 0.1752, 0, 0.5937], ["F", "4i", 0.1844, 0, 0.1253], ["F", "4i", 0.4807, 0, 0.7235]], "relaxed_in": "r²SCAN", "starting_structure": "a calculated one from the Alexandria database"}, "ground_state": {"method": "r²SCAN", "program": "dft", "energy_above_hull_meV_per_atom": 34, "magnetic_order": "none"}, "notes_on_the_results": {"notes": ["Every transition is moved up by 0.72 eV, which makes the least direct gap 4.33 eV, as in HSE06. That is also its band gap.", "The transition across r²SCAN's least direct gap, at the zone-boundary point k = (0.5, 0.5, −0.5), is weak: its Kane energy 2|p|²/m is 0.33 eV, as a mean over polarisations. The first transition at that point whose mean Kane energy is 1 eV or more lies 0.48 eV higher.", "Some polarisation reaches 1 per μm at 4.33 eV, and at 5.26 eV all of them do, a spread of 0.93 eV. The first polarisation lies at 47° from a and the last at 36° from c, 89° apart.", "Up to 11 eV, the mean ε₂, smoothed by 0.1 eV, has peaks of 2.9 at 5.4 eV, 4.1 at 7.2 eV, 2.3 at 9.1 eV and 1.8 at 10.4 eV.", "Spin–orbit coupling, which is left out, narrows the least direct gap by 0.17 eV, and may move the onsets by as much."]}, "run_times": {"this_property": ["HSE06 single point with band energies (12 atoms, 25 k-points, bands at 8 k-points): 19 s on 16 vCPUs (Intel Xeon).", "r²SCAN single point with independent-particle optics (12 atoms, 80 k-points, 104 bands, k·p interpolation between the k-points): 88 s on 4 vCPUs (Intel Xeon).", "r²SCAN single point with independent-particle optics (12 atoms, 80 k-points, 1 k-point for the optics, 26 empty bands): 30 s on 4 vCPUs (Intel Xeon).", "Together these used 13 vCPU-minutes."]}}